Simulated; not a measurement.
{"formula": "IrCuZnGa", "space_group": "F-43m", "property": "Mössbauer parameters", "of": {"nucleus": "193Ir"}, "method": {"name": "r²SCAN", "program": "dft", "known_error": "In our tests its isomer shifts missed 7 measured ones by 0.12 mm/s on average, of a range of 2.5, but none was in an alloy."}, "notes": ["The parameters are for atoms at rest. They are calculated with harder PAW data than usual. Velocities are for the γ ray of 73 keV.", "The isomer shift is against Ir metal, from the density at the nucleus by a straight line that is fitted to the measured shifts of 7 sites. So few sites make the known error itself unsure, and five of them are complex ions, which we calculated in salts of our own choice.", "The values leave out spin–orbit coupling."], "structure": {"cell": {"a": 5.979}, "sites": [["Ir", "4a", 0, 0, 0], ["Cu", "4b", 0.5, 0.5, 0.5], ["Zn", "4c", 0.25, 0.25, 0.25], ["Ga", "4d", 0.75, 0.75, 0.75]], "relaxed_in": "r²SCAN", "starting_structure": "a calculated one from the Alexandria database"}, "values": {"sites": {"Ir": {"isomer_shift_mm_per_s": 0.07, "quadrupole_splitting_mm_per_s": 0}}}, "ground_state": {"method": "r²SCAN", "program": "dft", "energy_above_hull_meV_per_atom": 75, "magnetic_order": "none"}, "notes_on_the_results": {"notes": ["By Löwdin's projections, Ir's d orbitals hold 8.41 electrons. These counts move charge from anions to cations, so they compare only between sites with like neighbours, and to about 0.03 electron."]}, "run_times": {"this_property": ["r²SCAN single point with electric field gradients, 2 runs (4 atoms, 800 eV cutoff): 47 s (19×19×19 k-mesh) and 81 s (27×27×27 k-mesh) on 4 vCPUs (Intel Xeon).", "r²SCAN single point (4 atoms, 16×16×16 k-mesh): 28 s on 4 vCPUs (Intel Xeon).", "Together these used 10 vCPU-minutes."]}}